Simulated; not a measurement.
{"formula": "Y2Ag5F12", "space_group": "C2/m", "property": "electric field gradients and quadrupole couplings", "method": {"name": "r²SCAN", "program": "dft", "known_error": "In our tests on 74 crystals, none a known magnet or with a U, 83 quadrupole couplings lay typically 10% from the measured ones, but small ones can be far off, and in four salts with nearly degenerate d orbitals Fe's Mössbauer splittings were mostly 1.6 to 3 times too large."}, "notes": ["The gradients are for atoms at rest. Vzz is the tensor's principal value of largest size. A site's number counts its element's sites in the structure's order.", "The gradients are those of the magnetic state, whose order, uneven filling of the orbitals or slight distortion can give a site a gradient or an asymmetry that the structure's symmetry forbids. Where it makes a site's atoms differ, the largest is given.", "The remaining notes are on the crystal's structure and ground state.", "r²SCAN can choose the wrong magnetic order, or give one to a crystal that really has none."], "caution": "The crystal's structure or ground state is in some doubt; see the notes after the results.", "values": {"sites": {"Ag1": {"Vzz_1e21_V_per_m2": 1.42, "asymmetry": 0.56, "Vzz_axis": "at 46° to its shortest bond (to F)"}, "Ag2": {"Vzz_1e21_V_per_m2": 3.43, "asymmetry": 0.62, "Vzz_axis": "at 79° to its shortest bond (to F)"}, "Ag3": {"Vzz_1e21_V_per_m2": 8.59, "asymmetry": 0.53, "Vzz_axis": "at 75° to its shortest bond (to F)"}, "Y": {"Vzz_1e21_V_per_m2": 11.0, "asymmetry": 0.1}, "F1": {"Vzz_1e21_V_per_m2": -2.89, "asymmetry": 0.17}, "F2": {"Vzz_1e21_V_per_m2": -2.37, "asymmetry": 0.03}, "F3": {"Vzz_1e21_V_per_m2": 12.0, "asymmetry": 0.27}, "F4": {"Vzz_1e21_V_per_m2": -3.51, "asymmetry": 0.15}}}, "structure": {"cell": {"a": 10.252, "b": 6.998, "c": 8.342, "beta": 89.07}, "sites": [["Ag", "2a", 0, 0, 0], ["Ag", "4i", 0.2629, 0, 0.8428], ["Ag", "4i", 0.2975, 0, 0.1685], ["Y", "4h", 0, 0.2449, 0.5], ["F", "4i", 0.105, 0, 0.3979], ["F", "4i", 0.4021, 0, 0.6023], ["F", "8j", 0.126, 0.2191, 0.0837], ["F", "8j", 0.1352, 0.2292, 0.6928]], "relaxed_in": "r²SCAN", "starting_structure": "a calculated one from the Alexandria database"}, "ground_state": {"method": "r²SCAN", "program": "dft", "energy_above_hull_meV_per_atom": 125, "magnetic_order": "antiferromagnetic"}, "notes_on_the_results": {"notes": ["By Löwdin's projections, Ag1's d orbitals hold 9.47 electrons, and dxy + dx²−y² − (dxz + dyz)/2 − dz² is +0.19, with z along the axis of Vzz; Ag2's d orbitals hold 9.88 electrons, and dxy + dx²−y² − (dxz + dyz)/2 − dz² is −0.04, with z along the axis of Vzz; Ag3's d orbitals hold 9.94 electrons, and dxy + dx²−y² − (dxz + dyz)/2 − dz² is +0.01, with z along the axis of Vzz. These counts move charge from anions to cations, so they compare only between sites with like neighbours, and to about 0.03 electron. A positive imbalance makes Vzz more positive, but uneven p orbitals, which aren't counted, often outweigh it.", "The remaining notes are on the crystal's structure and ground state.", "Without a U, the gap in r²SCAN of a compound with moments on an open d shell can be several times too narrow."]}, "run_times": {"this_property": ["r²SCAN single point with electric field gradients (38 atoms, 72 k-points, spin-polarised): 39 s on 16 vCPUs (AMD EPYC).", "r²SCAN single point (38 atoms, 72 k-points, spin-polarised): 96 s on 16 vCPUs (AMD EPYC).", "Together these used 36 vCPU-minutes."]}}